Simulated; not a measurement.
{"formula": "Pt2HfSn", "space_group": "Cmcm", "property": "band gap", "method": {"name": "HSE06, without phonons or spin–orbit coupling", "program": "dft", "known_error": "In our tests HSE06 closed several narrow gaps, of up to 0.3 eV, and an optical one of 0.75 eV. A zero can also be false where the real crystal has a lower symmetry."}, "structure": {"cell": {"a": 3.37, "b": 12.854, "c": 6.958}, "sites": [["Pt", "8f", 0, 0.1082, 0.0416], ["Hf", "4c", 0, 0.4743, 0.25], ["Sn", "4c", 0, 0.7432, 0.25]], "relaxed_in": "r²SCAN", "starting_structure": "a calculated one from the Alexandria database"}, "values": {"band_gap_eV": 0.0, "band_gap_with_spin_orbit_eV": null}, "ground_state": {"method": "r²SCAN", "program": "dft", "energy_above_hull_meV_per_atom": 119, "band_gap_eV": 0.0, "band_gap_with_spin_orbit_eV": 0.0, "magnetic_order": "none"}, "notes_on_the_results": {"notes": ["HSE06 with spin–orbit coupling wasn't run, since so plain a metal would have no gap with it either."]}, "run_times": {"this_property": ["HSE06 single point with band energies (8 atoms, 108 k-points, bands at 7 k-points): 35 s on 16 vCPUs (Intel Xeon)."]}}